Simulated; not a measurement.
{"formula": "Gd11Y5O24", "space_group": "C2", "property": "surface energy and band edges", "of": {"face": "(0 0 1)", "terminations": ["GdO2, with O at 0.18 Å, 2 Y at 0.26 Å, O at 0.35 Å, GdO2 at 0.53 Å, GdO3 at 1.99 Å and GdY at 2.16 Å beneath it as cut", "GdO3, with 2 Gd at 0.16 Å beneath it as cut"]}, "method": {"name": "r²SCAN on a slab, with HSE06 for the band edges that are marked so", "program": "dft", "known_error": "Magnets with a gap are untested, and on ten faces of other crystals ionisation energies were on average 0.8 eV too low in r²SCAN and 0.4 eV off in HSE06, and up to 1.7 and 1.1 too low."}, "notes": ["The slab was started in the crystal's magnetic order, and no other was tried at the face.", "The band edges are the crystal's own, and leave out the face's states in the gap, which either side may hold.", "The moments are sizes, for each element's outermost atoms, however deep those lie. Each is within a sphere whose radius is about 0.4 of its atom's shortest bond, so a change in that bond at the face changes the value by that alone.", "The cut breaks 11.0 Gd–O (2.29 to 2.38 Å) and 3.7 Y–O (2.29 to 2.30 Å) bonds per nm², for the two new faces together.", "The slab's two sides differ, so its energy and stress are their means, and any pair of numbers is in the order of the terminations.", "The slab's atoms weren't shaken in DFT, so any distortion that orders the orbitals at the face may have been missed. In our tests with a U on six faces whose ions have a choice of orbitals, shaking lowered two surface energies, by 12 and 23%.", "The slab is bare and stoichiometric. A learned potential (PET-OMat, with Tb for Gd) chose its cut and starting positions, from which r²SCAN relaxed it, with its middle held. A reconstruction may have been missed.", "The remaining notes are on the crystal's structure and ground state.", "The gap in r²SCAN is typically 20 to 30% too narrow, by our tests.", "r²SCAN can choose the wrong magnetic order, or give one to a crystal that really has none."], "caution": "Some of these results are doubtful; see the notes after them.", "values": {"mean_surface_energy_J_per_m2": 1.25, "ionisation_energy_eV": [5.07, 4.8], "electron_affinity_eV": [0.95, 0.69], "ionisation_energy_hse06_eV": [5.82, 5.54], "electron_affinity_hse06_eV": [0.53, 0.25], "filled_surface_states_above_valence_top_eV": 0.33, "empty_surface_states_below_conduction_bottom_eV": 0.59, "mean_tensile_surface_stress_averaged_over_directions_N_per_m": 0.3, "outer_atoms_move_out_from_slab_middle_A": [{"O": -0.08, "Gd": -0.17}, {"O": -0.09, "Gd": -0.17}], "moment_within_spheres_of_topmost_atoms_μB": [{"Gd": 6.77}, {"Gd": 6.76}], "their_moment_within_spheres_in_the_crystal_μB": [{"Gd": 6.85}, {"Gd": 6.85}]}, "structure": {"cell": {"a": 15.182, "b": 10.738, "c": 10.741, "beta": 134.95}, "sites": [["Gd", "2a", 0, -0.0003, 0], ["Gd", "2a", 0, 0.5, 0], ["Gd", "2b", 0, 0.4355, 0.5], ["Gd", "4c", 0.2173, 0.9673, 0.4679], ["Gd", "4c", 0.2181, 0.4677, 0.9682], ["Gd", "4c", 0.2495, 0.217, 0.7171], ["Gd", "4c", 0.2498, 0.7182, 0.7816], ["Y", "2b", 0, 0.9346, 0.5], ["Y", "4c", 0.0005, 0.217, 0.7499], ["Y", "4c", -0.0002, 0.7181, 0.2502], ["O", "4c", 0.0962, 0.0871, 0.4871], ["O", "4c", 0.0976, 0.3463, 0.9868], ["O", "4c", 0.0978, 0.5892, 0.7084], ["O", "4c", 0.0978, 0.8463, 0.2086], ["O", "4c", 0.1279, 0.8588, 0.7786], ["O", "4c", 0.1288, 0.0783, 0.9769], ["O", "4c", 0.1287, 0.3563, 0.4761], ["O", "4c", 0.1288, 0.5782, 0.2814], ["O", "4c", 0.1375, 0.816, 0.5175], ["O", "4c", 0.1394, 0.6204, 0.0179], ["O", "4c", 0.1396, 0.1202, 0.2616], ["O", "4c", 0.1396, 0.3155, 0.7608]], "relaxed_in": "r²SCAN", "starting_structure": "a guess, made by putting other elements into another crystal's structure, and relaxing or resizing it with learned potentials", "slab": {"atoms": 120, "thickness_A": 22.8, "surface_cell": {"a": 9.3, "b": 9.3, "gamma": 109.5}}}, "ground_state": {"method": "r²SCAN", "program": "dft", "energy_above_hull_meV_per_atom": 0, "magnetic_order": "ferrimagnetic"}, "notes_on_the_results": {"notes": ["The lowest of the face's empty states lies only 1.29 eV under the lower of the two vacuum levels. If it's on that side, it may reach well outside the face.", "Another cut of this face gives 1.26 J/m², as the mean of its two sides."]}, "run_times": {"this_property": ["The learned potential PET-OMat, first guess at the structure, which DFT may not use (40 atoms): 12 s on 4 vCPUs (Intel Xeon).", "The learned potential PET-OMat, screening and relaxations of candidate slabs, 4 runs: from 62 s (at most 96 atoms, 1 face) to 3.0 min (at most 96 atoms, 7 faces) on 16 vCPUs (Intel Xeon), summing to 8.5 min.", "r²SCAN single point, 23 runs (spin-polarised): from 51 s (40 atoms, 36 k-points) to 6.4 min (120 atoms, 9 k-points, cell with vacuum) on 16 vCPUs, summing to 73 min.", "r²SCAN relaxation in a fixed cell, 9 runs (4 k-points, spin-polarised, cell with vacuum): from 59 s (80 atoms, 5 steps) to 9.3 min (160 atoms, 5 steps) on 16 vCPUs, summing to 37 min.", "r²SCAN relaxation in a fixed cell (240 atoms, 4 k-points, spin-polarised, cell with vacuum, 5 steps): 9.0 min on 32 vCPUs (Intel Xeon).", "r²SCAN single point with band energies (240 atoms, 4 k-points, bands at 14 k-points, spin-polarised, cell with vacuum): 19 min on 32 vCPUs (Intel Xeon).", "r²SCAN single point with band energies, 6 runs (spin-polarised): from 13 s (40 atoms, 16 k-points, bands at 1 k-point) to 13 min (120 atoms, 9 k-points, bands at 14 k-points, cell with vacuum) on 16 vCPUs, summing to 33 min.", "HSE06 single point with band energies (40 atoms, 2×2×2 k-mesh, bands at 1 k-point, spin-polarised): 72 s on 32 vCPUs (AMD EPYC).", "HSE06 single point, 5 runs (spin-polarised, cell with vacuum): from 3.1 min (80 atoms, 4 k-points) to 9.9 min (160 atoms, 1 k-point) on 16 vCPUs, summing to 36 min.", "Together these used 66 vCPU-hours.", "These runs were for 5 cuts of its faces together."]}}